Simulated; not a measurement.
{"formula": "Cs2Cu2Si8O19", "space_group": "P2_1/m", "property": "magnetic ground state among collinear orders", "method": {"name": "r²SCAN", "program": "dft", "known_error": "On insulators without a U in our tests, it told rightly whether a magnet has a net moment or is an antiferromagnet in 124 of 135, missed measured ordered moments by 0.4 μB on average, and gave an order to 9 of 22 that really have none. Its competing phases and elements may have used any of our builds. Put on one zero, their energies agreed within 0.13 meV per atom in nine of ten, but about one magnetic run in fifty ended in another state."}, "notes": ["The moments are spins alone, and a site's is that within a sphere whose radius is about 0.4 of its atom's shortest bond.", "A label such as O8 counts that element's sites, in the structure's order."], "caution": "Some of these results are doubtful; see the notes after them.", "values": {"magnetic_order": "antiferromagnetic", "kind_of_order_is_decided_in_this_method": true, "net_moment_μB_per_formula_unit": 0.0, "site_moments_μB": {"Cu": [0.7, -0.7], "O8": [0.06, -0.06], "O9": [0.06, -0.06]}, "list_of_orders": [{"order": "the ground state's order (spins opposed in all of the Cu–Cu pairs at 3.03 Å, all at 4.14 Å, all at 6.98 Å and all at 11.49 Å)", "energy_meV_per_magnetic_atom": -14.0}, {"order": "spins opposed in all of the Cu–Cu pairs at 3.03 Å, all at 4.14 Å, all at 6.98 Å and none at 11.49 Å", "energy_meV_per_magnetic_atom": -14.0}, {"order": "spins opposed in all of the Cu–Cu pairs at 3.03 Å, all at 4.14 Å, none at 6.98 Å and none at 11.49 Å", "energy_meV_per_magnetic_atom": -14.0}, {"order": "spins opposed in all of the Cu–Cu pairs at 3.03 Å, all at 4.14 Å, none at 6.98 Å and all at 11.49 Å", "energy_meV_per_magnetic_atom": -14.0}, {"order": "parallel spins", "energy_meV_per_magnetic_atom": 0}]}, "structure": {"cell": {"a": 9.97, "b": 8.514, "c": 11.724, "beta": 94.79}, "sites": [["Cs", "2e", 0.0102, 0.25, 0.5469], ["Cs", "2e", 0.403, 0.25, 0.0211], ["Cu", "4f", 0.3498, 0.0072, 0.5156], ["Si", "4f", 0.0569, 0.0654, 0.8852], ["Si", "4f", 0.171, 0.0693, 0.2808], ["Si", "4f", 0.2971, 0.5639, 0.767], ["Si", "4f", 0.4364, 0.5662, 0.2642], ["O", "2a", 0, 0, 0], ["O", "2e", 0.0914, 0.25, 0.9019], ["O", "2e", 0.1257, 0.25, 0.2516], ["O", "2e", 0.5989, 0.25, 0.7569], ["O", "2e", 0.6698, 0.25, 0.2211], ["O", "4f", 0.051, 0.5427, 0.223], ["O", "4f", 0.1967, 0.522, 0.8661], ["O", "4f", 0.194, 0.0298, 0.4128], ["O", "4f", 0.2438, 0.5052, 0.6433], ["O", "4f", 0.3061, 0.0349, 0.2131], ["O", "4f", 0.4408, 0.0215, 0.8137], ["O", "4f", 0.4754, 0.5217, 0.3962]], "relaxed_in": "r²SCAN", "starting_structure": "a calculated one from the Materials Project"}, "ground_state": {"method": "r²SCAN", "program": "dft", "energy_above_hull_meV_per_atom": 0}, "notes_on_the_results": {"notes": ["By their coarse meshes of k-points, the list's energies can be several meV off.", "Spins are opposed in all of the Cu–Cu pairs at 3.05 Å and in all at 4.13 Å. The spins form alternating (210) layers, 2.2 Å apart.", "This is the lowest state found from 20 collinear starts. The list's distances and energies, per Cu, are from rougher runs with fewer k-points, on the structure relaxed from parallel spins. With the two compared states relaxed and with the full k-points, this state lies 16.1 meV per Cu below parallel spins. The list leaves out further states, from −13.9 up.", "Without a U, the gap in r²SCAN of a compound with moments on an open d shell can be several times too narrow."]}}